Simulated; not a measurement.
{"title": "SF₄ breaking its S–F bond, on bare 4H-SiC(11-20)", "sort": "an etchant's dissociation", "process": "chemical etching, by neutral molecules or atoms in a vacuum, with no ions, light or solvent", "equation": "the surface + SF₄(g) → F (on 1 Si) + SF₃ (on 1 C)", "notation": "A star marks an atom that is bound to the rest of the solid, a dot a dangling bond, and (g) one molecule or atom in the gas.", "surface": "bare 4H-SiC(11-20).", "molecules": ["SF₄, sulfur tetrafluoride"], "series": [{"series": "A molecule breaks one of its bonds on a bare surface (the surface: bare 4H-SiC(11-20))", "what_changes": "the etchant", "here": "SF₄"}, {"series": "A molecule breaks one of its bonds on a bare surface (the etchant: SF₄)", "what_changes": "the surface and its site", "here": "bare 4H-SiC(11-20)"}], "method": {"slab": "The slab was cut from the bulk crystal, with 7 atomic layers and a bare, relaxed back. The lowest 3 are held. The best arrangements from annealing with the learned potential PET-MAD-S were at most 0.01 eV lower in DFT. For this record DFT relaxed all but the 48 held atoms of the slab's 112 (Si₅₆C₅₆), in a periodic cell of 10.65 by 10.07 Å at 90° (1.07 nm²) that is 27.5 Å high.", "dft": "Plane-wave PAW DFT, with a cutoff of 570 eV (around which the plane waves fade out), a 2×2 mesh of k-points shifted from Γ by 0.5 and 0.5 of a step, Gaussian smearing of 0.01 eV and a dipole correction. Each gas is one molecule in a box, at the same cutoff. Structures were converged on r²SCAN+rVV10's own forces, to 0.03 eV/Å unless a doubt says otherwise, by our optimiser, in which a learned potential only chooses the next point. Each energy is then a single point with a search for lower electronic states, magnetic ones included. The values in HSE06-D3(BJ), rev-vdW-DF2, RPBE and ωB97M-V are such single points on r²SCAN+rVV10's structures, and not those methods' own minima or saddles. RPBE has no dispersion term, so can put a state that dispersion binds, as it does a large adsorbed molecule, far too high.", "search": "Paths were searched with the potential PET-MAD (PET-MAD-S 1.6, learned from r²SCAN without spin), with D3(BJ) added. From 12 choices of reacting atoms it relaxed 80 poses with the bonds half made, tried to climb from 16 of them to saddles, and drove the bonds from 10 other starts, and found 10 paths, repeats included. The choices were of these sorts: with only F drawn to Si; with F drawn to Si and S to C; with F drawn to Si and S to Si. One of the lowest paths was then tried in DFT. A lower path, or another reaction altogether, may exist. Any barrier between the gas and the path's start wasn't searched for in DFT. Beside those counts, a second search from 39 new starts, with another learned potential, offered DFT no further path. The lowest product was sought from poses of the whole gas, and then by 642 relaxations in another learned potential, with the fragments set down at random sites or as in like cases' products. DFT relaxed 6 of the forms that those searches gave. The times that are listed leave out those searches' runs on the potentials.", "zero_point_terms": "They are harmonic, from the vibrations of 10 atoms at and around the reacting bonds, with all the others held."}, "known_errors": ["This sort of step hasn't been checked against measurements. Where 17 saddles from the same search were set against experiments, mostly for small molecules on silicon and metals, r²SCAN+rVV10's energy from the gas was off by 0.38 eV on average (70% of their mean size), and too low in 16.", "In a random 44 steps with a whole barrier, a harder search from another seed moved that by a mean 0.04 eV (3%), and lowered no highest saddle by over 0.05 eV, but in two it found only a barrier 0.3 or 0.5 eV (5 or 48%) higher. Of eight with a partial or stray path, it lowered one by 1.05 eV (75% of those barriers' mean). Of 11 with no barrier, it gave a saddle in one. ", "Energies are electronic ones, extrapolated to no smearing, with no zero-point, thermal or entropy terms and no spin–orbit coupling. They hold for this slab and coverage, and the slab's size wasn't varied for this case."], "reacting_bonds": {"mechanism_searched": "One S–F bond parts. The halves were drawn towards open atoms of the surface, but are free to end anywhere, or to part further.", "site_and_mechanism": "with F drawn to Si and S to C", "bonds_to_break": ["F116–S113"], "pairs_that_the_search_drew_together": ["Si97–F116", "C107–S113"]}, "outcome": "No barrier was found along this path. DFT followed it downhill to the reacted state. It starts 0.39 eV below the reactants apart, with the gas's nearest atom 3.2 Å from one of the surface's. The lowest product found with no other bond of the gas parted is another form of F (on 1 Si) + SF₃ (on 1 C). At another site the product's fragments didn't hold, but parted further as DFT relaxed them, for a reaction energy of -4.15 eV in r²SCAN+rVV10.", "values": [{"quantity": "barrier from the path's start to its end", "definition": "No saddle was found, in r²SCAN+rVV10. The other methods didn't test that.", "eV": {"r²SCAN+rVV10": 0.0}}, {"quantity": "reaction energy", "definition": "The energy of the path's end less that of the reactants apart. It's negative where the step releases energy. The product is the minimum in which this path ends, and may not be the lowest.", "eV": {"r²SCAN+rVV10": -2.84, "HSE06-D3(BJ)": -2.76, "rev-vdW-DF2": -2.66, "RPBE": -1.82, "ωB97M-V": -2.76}, "agreement": "The slab's 4 methods with dispersion agree on the sign, and span 0.18 eV, or 6% of r²SCAN+rVV10's value. RPBE, without dispersion, has the same sign as r²SCAN+rVV10.", "zero_point_term_to_add_eV": {"r²SCAN+rVV10": 0.01}}, {"quantity": "reaction energy to the lowest product found", "definition": "The energy of the same bond's splitting, to the lowest product of a separate search over sites and conformers, which a learned potential proposed and DFT relaxed. No path to that product was calculated. This case's series take this value. In it S113 is bonded to F114, F115, F117 and C108; F116 is bonded to Si100.", "eV": {"r²SCAN+rVV10": -3.22, "HSE06-D3(BJ)": -3.21, "rev-vdW-DF2": -2.97, "RPBE": -2.07, "ωB97M-V": -3.15}, "agreement": "The slab's 4 methods with dispersion agree on the sign, and span 0.25 eV, or 8% of r²SCAN+rVV10's value. RPBE, without dispersion, has the same sign as r²SCAN+rVV10."}], "states": {"about": "All of these are r²SCAN+rVV10's, unless a key names another method. An atom's number is its place in the cell, and a bonded neighbour is any atom within about 1.3 times the sum of the covalent radii, which at a saddle can be a mere contact. Energies count from the surface before the step, with any arriving gas far away. A slab's gap and edges are those of the whole thin slab at its k-points, surface states and underside included, so they aren't the material's own. Those points omit Γ, so they can overstate even the slab's gap, and serve only to compare states. Where a molecule has no bound empty level, its LUMO is a state of its box. The dipole is the whole cell's, and is positive where its positive end is on top.", "in_order": [{"state": "the surface before the step", "is": "a minimum", "bonded_neighbours_Å": {"Si97": "C105 1.76, C112 1.77, C95 1.85", "C107": "Si99 1.76, Si104 1.77, Si87 1.86"}, "bader_charges_e": {"Si97": 2.76, "C107": -2.78}, "gap_eV": {"r²SCAN+rVV10": 1.4, "HSE06-D3(BJ)": 1.97}, "band_edges_from_the_vacuum_eV": {"r²SCAN+rVV10": {"highest_filled": -5.71, "lowest_empty": -4.3}, "HSE06-D3(BJ)": {"highest_filled": -6.03, "lowest_empty": -4.05}}, "dipole_e_Å": 0.0}, {"state": "the arriving gas", "is": "a molecule of SF₄", "lengths_Å": {"F116–S113": 1.66}, "bonded_neighbours_Å": {"S113": "F114 1.56, F115 1.56, F117 1.66, F116 1.66", "F116": "S113 1.66"}, "bader_charges_e": {"S113": 2.69, "F116": -0.66}, "homo_lumo_gap_eV": {"r²SCAN+rVV10": 5.69, "HSE06-D3(BJ)": 7.04}}, {"state": "the path's start", "is": "no minimum, but the point from which DFT's free relaxation began, as the potential's search placed it", "energy_eV": -0.39, "lengths_Å": {"F116–S113": 1.69, "Si97–F116": 3.23, "C107–S113": 3.47}}, {"state": "the path's end", "is": "a minimum", "energy_eV": -2.84, "lengths_Å": {"F116–S113": 2.55, "Si97–F116": 1.62, "C107–S113": 1.99}, "bonded_neighbours_Å": {"Si97": "F116 1.62, C105 1.80, C112 1.82, C95 1.92", "C107": "Si99 1.83, Si104 1.86, Si87 2.01, S113 1.99", "S113": "F114 1.59, F117 1.60, F115 1.69, C107 1.99", "F116": "Si97 1.62"}, "bader_charges_e": {"Si97": 3.06, "C107": -2.31, "S113": 2.15, "F116": -0.88, "sum over the atoms from the gas": -0.73}, "gap_eV": {"r²SCAN+rVV10": 1.37, "HSE06-D3(BJ)": 1.95}, "dipole_e_Å": -0.23}]}, "structures": {"about": "Positions in Å of the reacting groups and the atoms that hold them, with the vacuum along +z. The minima and saddles are r²SCAN+rVV10's. The slab is periodic in its plane, so two bonded atoms may be printed a cell apart.", "the path's start": "Si87 6.21 12.59 13.80; C95 6.22 10.70 13.76; Si97 5.16 9.95 15.09; Si99 5.51 14.99 15.07; Si104 3.74 12.49 15.02; C105 5.33 8.21 15.30; C107 5.33 13.24 15.32; C112 3.59 10.76 15.20; S113 6.02 12.28 18.58; F114 7.54 12.35 18.21; F115 6.13 11.78 20.06; F116 6.07 10.65 18.11; F117 6.15 13.83 19.14", "the path's end": "Si87 6.22 12.55 13.77; C95 6.21 10.69 13.76; Si97 5.27 9.98 15.28; Si99 5.48 15.09 15.03; Si104 3.65 12.47 15.03; C105 5.31 8.18 15.27; C107 5.27 13.31 15.37; C112 3.63 10.75 15.17; S113 5.68 12.94 17.28; F114 7.24 13.06 16.96; F115 6.18 12.89 18.89; F116 6.09 10.53 16.57; F117 5.26 14.46 17.58"}, "run_times": ["search for the step's paths with the learned potential PET-MAD and D3(BJ) (117 atoms): 1,029 s on 16 vCPUs (AMD EPYC).", "starts for a second search with the learned potential PET-MAD and D3(BJ) (117 atoms): 361 s on 8 vCPUs (AMD EPYC).", "searches for saddles and their ends with a learned potential, and not DFT (117 atoms): 45 s on one shared H100.", "r²SCAN+rVV10 relaxation, with the learned potential PET-MAD choosing the steps, 7 runs (112 to 117 atoms): 102 to 722 s each on 16 vCPUs (AMD EPYC 9755, Intel Xeon, Intel Xeon 6975P-C).", "r²SCAN+rVV10 single point, with a search for lower electronic states, 9 runs (112 to 117 atoms): 80 to 371 s each on 16 vCPUs (AMD EPYC, AMD EPYC 9755, Intel Xeon).", "r²SCAN+rVV10 relaxation of a molecule in the DFT code, with the learned potential PET-MAD choosing the steps (5 atoms): 26 s on 8 vCPUs (AMD EPYC).", "r²SCAN+rVV10 single point of a molecule in the DFT code, with a search for lower electronic states (5 atoms): 24 s on 8 vCPUs (AMD EPYC).", "r²SCAN+rVV10 search for saddles and their ends in the DFT code, with the learned potential PET-MAD choosing the steps (117 atoms): 197 s on 16 vCPUs (AMD EPYC).", "rev-vdW-DF2 single point, with a search for lower electronic states, 3 runs (112 to 117 atoms): 63 to 90 s each on 16 vCPUs (AMD EPYC, Intel Xeon 6975P-C).", "RPBE single point, with a search for lower electronic states, 3 runs (112 to 117 atoms): 43 to 82 s each on 16 vCPUs (AMD EPYC, Intel Xeon 6975P-C).", "HSE06-D3(BJ) single point, with a search for lower electronic states, 3 runs (112 to 117 atoms): 19 to 21 s each on one H100.", "ωB97M-V single point, with a search for lower electronic states, 3 runs (112 to 117 atoms): 46 to 54 s each on one H100.", "rev-vdW-DF2 single point of a molecule in the DFT code, with a search for lower electronic states (5 atoms): 17 s on 8 vCPUs (AMD EPYC).", "RPBE single point of a molecule in the DFT code, with a search for lower electronic states (5 atoms): 8 s on 8 vCPUs (AMD EPYC).", "HSE06-D3(BJ) single point of a molecule in the DFT code, with a search for lower electronic states (5 atoms): 17 s on 8 vCPUs (AMD EPYC).", "ωB97M-V single point of a molecule in the DFT code, with a search for lower electronic states (5 atoms): 55 s on 8 vCPUs (AMD EPYC).", "r²SCAN+rVV10 force constants by finite differences in the DFT code, 2 runs (112 to 117 atoms): 318 to 1,126 s each on 16 vCPUs (AMD EPYC, Intel Xeon).", "r²SCAN+rVV10 force constants by finite differences in the DFT code (5 atoms): 89 s on 8 vCPUs (AMD EPYC)."]}